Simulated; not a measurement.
{"series": "Loss of X from PtX as a radical, in the gas", "what_changes": "the ligand X", "about": "These values are gathered from the members' own records, and the series may have further members that aren't given here. A pair of members is compared in the methods that have both. The methods disagree on it if two put it in opposite orders, each by more than any stated margin, and it's otherwise too close to tell if one is within that margin. Signs are counted likewise. A percentage is null where the mean size is within the margin. Agreement between methods doesn't show that they're right.", "quantities": [{"quantity": "the reaction's enthalpy at 298 K, in kJ/mol", "methods_and_checks": ["Single points, in Gaussian bases, on PBE0-D3(BJ) structures, with shared vibrational and spin–orbit terms. CCSD(T) is in a triple-zeta basis, with MP2's correction to quadruple zeta. A member may never have been made. The check that follows covers only the members that are marked as within it. On 30 measured transition metals' bond enthalpies (nearly all to F, Cl or methyl, and none of them to Zr or Hf), ωB97M-V is off by a mean of 18 kJ/mol (4.8%), and passes the marks that were set beforehand."], "members": [{"member": "PtF (X = F)", "note": "Pt has a degenerate ground state, whose spin–orbit lowering (about 50 kJ/mol to first order) is treated only roughly, and may be missed in part or wholly. Every method shares that error. In ωB97M-V the broken-symmetry singlet (a mixture of spins, with ⟨S²⟩ = 0.64 in ωB97M-V) of Pt is only 10 kJ/mol higher, which is too little to be sure of its spin. Its own record has more doubts.", "ωB97M-V": 307.4, "PBE0-D3(BJ)": 289.3, "r²SCAN-D4": 308.9, "ωB97M(2)": 302.2, "CCSD(T)": 290.0}, {"member": "PtCl (X = Cl)", "note": "PtCl has a degenerate ground state, whose spin–orbit lowering (about 22 kJ/mol to first order) is treated only roughly, and may be missed in part or wholly. Every method shares that error. Pt has a degenerate ground state, whose spin–orbit lowering (about 50 kJ/mol to first order) is treated only roughly, and may be missed in part or wholly. Every method shares that error. In ωB97M-V the broken-symmetry singlet (a mixture of spins, with ⟨S²⟩ = 0.64 in ωB97M-V) of Pt is only 10 kJ/mol higher, which is too little to be sure of its spin. The DFT code warned of PtCl in CCSD(T) (reference not lowest), so that method's value is less sure. Its own record has more doubts.", "ωB97M-V": 295.8, "PBE0-D3(BJ)": 294.2, "r²SCAN-D4": 317.5, "ωB97M(2)": 293.0, "CCSD(T)": 289.4}, {"member": "PtBr (X = Br)", "note": "PtBr has a degenerate ground state, whose spin–orbit lowering (about 24 kJ/mol to first order) is treated only roughly, and may be missed in part or wholly. Every method shares that error. Pt has a degenerate ground state, whose spin–orbit lowering (about 50 kJ/mol to first order) is treated only roughly, and may be missed in part or wholly. Every method shares that error. In ωB97M-V the broken-symmetry singlet (a mixture of spins, with ⟨S²⟩ = 0.64 in ωB97M-V) of Pt is only 10 kJ/mol higher, which is too little to be sure of its spin. The DFT code warned of PtBr in CCSD(T) (reference not lowest), so that method's value is less sure. Its own record has more doubts.", "ωB97M-V": 248.9, "PBE0-D3(BJ)": 259.6, "r²SCAN-D4": 281.6, "ωB97M(2)": 260.1, "CCSD(T)": 257.9}, {"member": "PtI (X = I)", "note": "PtI has a degenerate ground state, whose spin–orbit lowering (about 27 kJ/mol to first order) is treated only roughly, and may be missed in part or wholly. Every method shares that error. Pt has a degenerate ground state, whose spin–orbit lowering (about 50 kJ/mol to first order) is treated only roughly, and may be missed in part or wholly. Every method shares that error. In ωB97M-V the broken-symmetry singlet (a mixture of spins, with ⟨S²⟩ = 0.64 in ωB97M-V) of Pt is only 10 kJ/mol higher, which is too little to be sure of its spin. The DFT code warned of PtI in CCSD(T) (reference not lowest), so that method's value is less sure. Its own record has more doubts.", "ωB97M-V": 213.2, "PBE0-D3(BJ)": 231.9, "r²SCAN-D4": 251.4, "ωB97M(2)": 232.6, "CCSD(T)": 231.0}], "agreement": {"margin": 4.0, "all methods": {"on_each_member's_sign": {"agree": 4, "disagree": 0}, "on_each_pair's_order": {"agree": 5, "disagree": 1}}, "PBE0-D3(BJ) against ωB97M-V": {"on_each_member's_sign": {"agree": 4, "disagree": 0}, "on_each_pair's_order": {"agree": 5, "disagree": 1}, "mean_difference": 2.43, "mean_absolute_difference_as_percent_of_the_mean_size": 4.6, "mean_absolute_difference_in_changes_between_members_as_percent_of_their_mean_size": 37.2}, "r²SCAN-D4 against ωB97M-V": {"on_each_member's_sign": {"agree": 4, "disagree": 0}, "on_each_pair's_order": {"agree": 5, "disagree": 1}, "mean_difference": 23.5, "mean_absolute_difference_as_percent_of_the_mean_size": 8.8, "mean_absolute_difference_in_changes_between_members_as_percent_of_their_mean_size": 36.8}, "ωB97M(2) against ωB97M-V": {"on_each_member's_sign": {"agree": 4, "disagree": 0}, "on_each_pair's_order": {"agree": 6, "disagree": 0}, "mean_difference": 5.65, "mean_absolute_difference_as_percent_of_the_mean_size": 3.6, "mean_absolute_difference_in_changes_between_members_as_percent_of_their_mean_size": 26.6}, "CCSD(T) against ωB97M-V": {"on_each_member's_sign": {"agree": 4, "disagree": 0}, "on_each_pair's_order": {"agree": 5, "disagree": 0, "too_close_to_tell": 1}, "mean_difference": 0.75, "mean_absolute_difference_as_percent_of_the_mean_size": 4.7, "mean_absolute_difference_in_changes_between_members_as_percent_of_their_mean_size": 36.7}}}, {"quantity": "the length of the bond that breaks, in Å", "methods_and_checks": ["Relaxed in PBE0-D3(BJ), in the DFT code. On 33 measured gas-phase bond lengths, PBE0-D3(BJ) is off by a mean of 0.009 Å (0.5%), and passes the marks that were set beforehand."], "members": [{"member": "PtF (X = F)", "PBE0-D3(BJ)": 1.88}, {"member": "PtCl (X = Cl)", "PBE0-D3(BJ)": 2.141}, {"member": "PtBr (X = Br)", "PBE0-D3(BJ)": 2.266}, {"member": "PtI (X = I)", "PBE0-D3(BJ)": 2.414}]}]}